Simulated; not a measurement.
{"formula": "Y3AgN", "space_group": "Imma", "property": "relaxed structure and formation energy", "method": {"name": "r²SCAN", "program": "dft", "known_error": "On compounds other than oxides and halides in our tests, it missed measured formation enthalpies by 0.06 eV per atom and volumes by 1.6% on average. Its competing phases and elements may have used one too. Put on one zero, their energies agreed within 0.13 meV per atom in nine of ten, but about one magnetic run in fifty ended in another state."}, "notes": ["A learned potential took the relaxation's first steps, and DFT finished it. No distortion of lower symmetry was looked for, except any that an order of spins or orbitals brings, so the crystal may be unstable against one.", "The hull is built from a list of measured and predicted phases of these elements, in the same method. Most of those were relaxed by a learned potential and then loosely by DFT, which in a few left the potential's cell as it was.", "In our tests the cohesive energies of 22 transition metals missed by 0.4 eV per atom on average, and a compound carries its elements' errors in proportion.", "The states at the Fermi level are averaged over about 0.1 eV.", "A label such as Y1 counts that element's sites, in the structure's order.", "The formation energy is relative to hcp Y (ferromagnetic in r²SCAN, unlike the real metal; the moments lower it by about 40 meV per atom), fcc Ag and N₂ molecules.", "Our list of phases has no other structure of this formula, so none was compared."], "values": {"formation_energy_eV_per_atom": -0.921, "energy_above_hull_meV_per_atom": 0, "cohesive_energy_eV_per_atom": 4.92, "band_gap_eV": 0.0, "states_at_fermi_level_per_eV_per_atom": 0.76, "unenhanced_sommerfeld_coefficient_mJ_per_K2_per_mol_of_atoms": 1.79, "density_g_per_cm3": 5.96, "volume_Å3_per_atom": 21.66, "magnetic_order": "none", "dimensions_of_bonding": 3, "is_polar": false, "nearest_neighbours_Å": {"Y–N": 2.42, "Y–Ag": 2.87}, "neighbours": {"Y1": "2 N at 2.42 Å (153° apart), 3 Ag (1 at 2.87 and 2 at 3.47 Å) and 8 Y (4 at 3.43 and 4 at 3.44 Å)", "Y2": "2 N at 2.43 Å (160° apart), 4 Ag (2 at 3.05 and 2 at 3.70 Å) and 8 Y at 3.41 to 3.47 Å", "Ag": "11 Y (5 at 2.87 to 3.05 and 6 at 3.47 to 3.70 Å)", "N": "6 Y (2 at 2.42 and 4 at 2.43 Å) [NY₆ octahedron]"}, "lowest_mixture_of_other_formulas": [{"formula": "Y2Ag", "space_group": "Pnma", "share_of_atoms": 0.6, "formation_energy_eV_per_atom": -0.221, "structure_is_by_analogy": true}, {"formula": "YN", "space_group": "Fm-3m", "share_of_atoms": 0.4, "formation_energy_eV_per_atom": -1.959, "structure_is_from": "the Materials Project"}], "energy_above_that_mixture_meV_per_atom": -5}, "structure": {"cell": {"a": 6.82, "b": 9.429, "c": 6.737}, "sites": [["Y", "4e", 0, 0.25, 0.0842], ["Y", "8g", 0.25, 0.5437, 0.25], ["Ag", "4e", 0, 0.25, 0.5108], ["N", "4a", 0, 0, 0]], "relaxed_in": "r²SCAN", "before_relaxation": {"source": "a calculated one from the Alexandria database", "space_group": "Imma", "cell": {"a": 6.847, "b": 9.446, "c": 6.796}, "sites": [["Y", "4e", 0, 0.25, 0.0826], ["Y", "8g", 0.25, 0.5434, 0.25], ["Ag", "4e", 0, 0.25, 0.5097], ["N", "4a", 0, 0, 0]]}}, "notes_on_the_results": {"notes": ["The relaxed crystal is itself among the listed phases, one from Alexandria.", "No lower state came from starting with parallel or opposed spins."]}, "run_times": {"relaxation_and_ground_state": ["The learned potential PET-MAD, first guess at the structure, which DFT may not use (10 atoms): 11 s on 4 vCPUs (AMD EPYC).", "r²SCAN single point, 7 runs (10 atoms): from 10 s (144 k-points, light settings) to 37 s (144 k-points, spin-polarised, light settings) on 4 vCPUs (AMD EPYC), summing to 2.7 min.", "r²SCAN single point, 4 runs (spin-polarised, light settings): from 14 s (10 atoms, 144 k-points) to 18 s (20 atoms, 72 k-points) on 16 vCPUs (AMD EPYC), summing to 66 s.", "r²SCAN relaxation (10 atoms, 192 k-points, 6 steps): 13 s on 16 vCPUs (AMD EPYC).", "r²SCAN single point with band energies (10 atoms, 192 k-points, bands at 176 k-points): 12 s on 16 vCPUs (AMD EPYC).", "Together these used 36 vCPU-minutes."]}}